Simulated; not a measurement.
{"formula": "Rb2VO2F3", "space_group": "Pnma", "property": "relaxed structure and formation energy", "method": {"name": "r²SCAN", "program": "dft", "known_error": "On oxides and halides in our tests, it missed measured formation enthalpies by 0.07 eV per atom and volumes by 1% on average. Its competing phases and elements may have used any of our builds. Put on one zero, their energies agreed within 0.13 meV per atom in nine of ten, but about one magnetic run in fifty ended in another state."}, "notes": ["A learned potential took the relaxation's first steps, and DFT finished it. No distortion of lower symmetry was looked for, except any that an order of spins or orbitals brings, so the crystal may be unstable against one.", "The hull is built from a list of measured and predicted phases of these elements, in the same method. Most of those were relaxed by a learned potential and then loosely by DFT, which in a few left the potential's cell as it was.", "In our tests the cohesive energies of 22 transition metals missed by 0.4 eV per atom on average, and a compound carries its elements' errors in proportion.", "A label such as Rb1 counts that element's sites, in the structure's order.", "The formation energy is relative to bcc Rb, bcc V, O₂ molecules and F₂ molecules.", "Our list of phases has no other structure of this formula, so none was compared.", "In a chromate or an alkali metal's vanadate, the gap in r²SCAN can be too wide, as four were by 15 to 23% in our tests."], "structure": {"cell": {"a": 7.551, "b": 5.813, "c": 11.807}, "sites": [["Rb", "4c", 0.0218, 0.25, 0.2169], ["Rb", "4c", 0.3203, 0.25, 0.9125], ["V", "4c", 0.3063, 0.25, 0.5728], ["O", "8d", 0.1901, 0.0297, 0.6157], ["F", "4a", 0, 0, 0], ["F", "4c", 0.2284, 0.25, 0.4206], ["F", "4c", 0.4759, 0.25, 0.6871]], "relaxed_in": "r²SCAN", "before_relaxation": {"source": "a guess, made by putting other elements into another crystal's structure, and relaxing or resizing it with learned potentials", "space_group": "Pnma", "cell": {"a": 7.623, "b": 5.861, "c": 11.851}, "sites": [["Rb", "4c", 0.0377, 0.25, 0.2161], ["Rb", "4c", 0.315, 0.25, 0.9099], ["V", "4c", 0.3079, 0.25, 0.5698], ["O", "8d", 0.1916, 0.0305, 0.6138], ["F", "4a", 0, 0, 0], ["F", "4c", 0.234, 0.25, 0.4166], ["F", "4c", 0.4737, 0.25, 0.6863]]}}, "values": {"formation_energy_eV_per_atom": -2.907, "energy_above_hull_meV_per_atom": 0, "cohesive_energy_eV_per_atom": 4.72, "band_gap_eV": 3.42, "gap_is_direct": true, "least_direct_gap_eV": 3.42, "density_g_per_cm3": 3.98, "volume_Å3_per_atom": 16.19, "magnetic_order": "none", "dimensions_of_bonding": 3, "is_polar": false, "nearest_neighbours_Å": {"V–O": 1.63, "V–F": 1.86, "Rb–F": 2.75}, "neighbours": {"Rb1": "6 F at 2.75 to 2.95 Å and 4 O (2 at 2.97 and 2 at 3.02 Å)", "Rb2": "6 F at 2.85 to 3.00 Å and 4 O (2 at 2.90 and 2 at 3.09 Å) [1 more F at 3.66 Å]", "V": "2 O at 1.63 Å (103° apart) and 4 F (1 at 1.86, 1 at 1.89 and 2 at 2.23 Å) [VO₂F₄ octahedron, uneven bonds, angles 80 to 103°]", "O": "1 V at 1.63 Å and 4 Rb at 2.90 to 3.09 Å", "F1": "2 V at 2.23 Å (180° apart) and 4 Rb (2 at 2.95 and 2 at 3.00 Å)", "F2 and F3": "1 V at 1.86 to 1.89 Å and 4 Rb at 2.75 to 2.93 Å"}, "shortest_distances_of_other_pairs_Å": {"Rb–V": 3.6, "Rb–Rb": 3.86}, "lowest_mixture_of_other_formulas": [{"formula": "Rb2VOF5", "space_group": "I4mm", "share_of_atoms": 0.562, "formation_energy_eV_per_atom": -3.058, "structure_is_from": "Alexandria"}, {"formula": "RbVO3", "space_group": "Pbcm", "share_of_atoms": 0.312, "formation_energy_eV_per_atom": -2.543, "structure_is_from": "the Materials Project"}, {"formula": "RbF", "space_group": "Fm-3m", "share_of_atoms": 0.125, "formation_energy_eV_per_atom": -2.87, "structure_is_from": "the Materials Project"}], "energy_above_that_mixture_meV_per_atom": -33}, "notes_on_the_results": {"notes": ["Through its 2 O and 4 F, V shares corners with 2 V (V–F–V 180°). That count leaves out Rb.", "The relaxed crystal is itself among the listed phases, one built by analogy with a form of K₂VO₂F₃.", "No moments survive from a start with parallel spins.", "The band gap is direct, at Γ. The conduction bands are as low at the zone-boundary point k = (0, 0, 0.5), to within 0.01 eV. Here k is in the reciprocal axes of the conventional cell."]}, "run_times": {"relaxation_and_ground_state": ["The learned potential PET-OMat, first guess at the structure, which DFT may not use (32 atoms): 9 s on 4 vCPUs (Intel Xeon).", "r²SCAN single point (32 atoms, 16 k-points, spin-polarised): 65 s on 4 vCPUs (Intel Xeon).", "r²SCAN single point (32 atoms, 80 k-points): 17 s on 16 vCPUs (Intel Xeon).", "r²SCAN relaxation (32 atoms, 16 k-points, 7 steps): 26 s on 16 vCPUs (Intel Xeon).", "r²SCAN single point with band energies, 2 runs (32 atoms, 16 k-points): 10 s (bands at 16 k-points) and 33 s (bands at 58 k-points) on 16 vCPUs (Intel Xeon).", "Together these used 28 vCPU-minutes."]}}